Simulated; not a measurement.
{"formula": "Li2PtO3", "space_group": "C2/m", "property": "electronic permittivity and Born charges", "method": {"name": "HSE06 perturbation theory, with the ions held, on the structure from r²SCAN", "program": "dft", "known_error": "In our tests of HSE06 on 19 crystals without moments, the electronic permittivity was typically 2% from the measured one, and at worst 35% too low."}, "notes": ["The indices and the reflectance, at normal incidence, hold well below the gap and above the vibrations, and the polarisability is by Clausius and Mossotti's relation. A single permittivity is a mean over directions, and the single index and the reflectance follow from the mean electronic permittivity. The principal indices are listed lowest first, and the birefringence is their spread.", "Tensors have x along a and y in the plane of a and b, and a Born tensor is that of the atom at its site's listed position, with a row for each direction of the field. An element's sites are numbered in the structure's order.", "The structure's stability wasn't tested in HSE06.", "The values leave out spin–orbit coupling.", "The remaining notes are on the crystal's structure and ground state.", "In our tests on compounds of Rh, Ir, Pd, Pt or Au with oxygen or a halogen, the gap in r²SCAN was typically 30 to 50% narrower than HSE06's, which may itself be too wide."], "values": {"electronic_permittivity": 4.69, "refractive_index": 2.17, "principal_refractive_indices": [1.903, 2.277, 2.292], "birefringence": 0.389, "reflectance_below_the_gap": 0.135, "electronic_polarisability_Å3_per_formula_unit": 7.32, "electronic_permittivity_tensor": [[5.25, 0, -0.01], [0, 5.19, 0], [-0.01, 0, 3.62]], "born_charges_e": [{"site": "Li1", "mean": 1.35, "tensor": [[0.79, 0, 0.08], [0, 1.57, 0], [0.03, 0, 1.68]]}, {"site": "Li2", "mean": 1.1, "tensor": [[1.41, 0, 0.02], [0, 1.41, 0], [0, 0, 0.49]]}, {"site": "Li3", "mean": 1.35, "tensor": [[1.39, 0, -0.03], [0, 0.99, 0], [-0.01, 0, 1.68]]}, {"site": "Pt", "mean": 2.82, "tensor": [[3.5, 0, -0.01], [0, 3.45, 0], [0.01, 0, 1.5]]}, {"site": "O1", "mean": -1.84, "tensor": [[-1.4, 0, -0.82], [0, -2.65, 0], [-0.45, 0, -1.45]]}, {"site": "O2", "mean": -1.78, "tensor": [[-2.3, -0.59, 0.4], [-0.48, -1.64, -0.68], [0.22, -0.38, -1.41]]}]}, "structure": {"cell": {"a": 5.195, "b": 8.986, "c": 5.071, "beta": 110}, "sites": [["Li", "2a", 0, 0, 0], ["Li", "2d", 0, 0.5, 0.5], ["Li", "4g", 0, 0.3372, 0], ["Pt", "4h", 0, 0.1667, 0.5], ["O", "4i", 0.2319, 0, 0.7357], ["O", "8j", 0.249, 0.1735, 0.2668]], "relaxed_in": "r²SCAN", "starting_structure": "a calculated one from the Open Quantum Materials Database"}, "ground_state": {"method": "r²SCAN", "program": "dft", "energy_above_hull_meV_per_atom": 0, "magnetic_order": "none"}, "run_times": {"this_property": ["HSE06 single point (12 atoms, 36 k-points): 8 s on 16 vCPUs (Intel Xeon).", "HSE06 DFPT permittivity and Born charges with their ground state (12 atoms, 36 k-points, further k-points of its own for the field's response): 27 s on 16 vCPUs (AMD EPYC).", "Together these used 9.3 vCPU-minutes."]}}